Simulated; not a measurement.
{"formula": "YbIn3", "space_group": "Pm-3m", "property": "relaxed structure and ground state", "method": {"name": "AM05", "program": "VASP 6.6.1", "in_general": "The crystal is relaxed with density functional theory in VASP, a plane-wave PAW code, using AM05, a GGA functional, with spin. DFT starts from a learned potential's guess (PET-MAD or PET-OMat) where that lies near the starting structure, and from the starting structure too where the guess goes far. A few collinear magnetic orders are tried wherever a moment survives, and the relaxation keeps the starting symmetry unless such an order lowers it. All this is at 0 K, for perfectly ordered crystals, without zero-point energy, spin–orbit coupling, a Hubbard U or long-range dispersion forces. VASP gives the energies, forces and stresses, and our own optimiser moves the atoms and the cell, with the stress corrected for the finite cutoff."}, "notes": ["Yb's 4f electrons are in the valence. Functionals often place such levels poorly, and we haven't tested AM05 on them."], "values": {"volume_Å3_per_atom": 23.67, "density_g_per_cm3": 9.08, "formation_energy_eV_per_atom": -0.416, "band_gap_eV": 0.0, "magnetic_order": "none"}, "structure": {"cell": {"a": 4.558}, "sites": [["Yb", "1a", 0, 0, 0], ["In", "3c", 0, 0.5, 0.5]], "relaxed_in": "AM05", "starting_structure": "a measured one from the Crystallography Open Database", "before_relaxation": {"space_group": "Pm-3m", "cell": {"a": 4.611}, "sites": [["Yb", "1a", 0, 0, 0], ["In", "3c", 0, 0.5, 0.5]]}}, "measured": ["Measured at an unlisted temperature: a = 4.611 Å (Buschow et al., Journal of Chemical Physics 50, 137, 1969; COD 1537967). The relaxed volume is 3.4% smaller."], "notes_on_the_results": {"notes": ["Relaxed YbIn₃: space group Pm-3m, 4 atoms in the primitive cell, 23.67 Å³ per atom, 9.08 g/cm³", "Neighbours: Yb has 12 In at 3.22 Å [cuboctahedron]. In has 4 Yb at 3.22 Å and 8 In at 3.22 Å [cuboctahedron].", "Formation energy: −0.416 eV per atom, from fcc Yb (space group Fm-3m) and tetragonal In (space group I4/mmm).", "Magnetism: no moments survive from a start with parallel spins.", "Band gap (AM05): none, so it is a metal. The density of states at the Fermi level, averaged over about 0.1 eV, is 0.41 per eV per atom."]}, "run_times": {"this_calculation": ["VASP, AM05 single point (4 atoms, 54 k-points, spin-polarised, light settings): 28 s on 16 vCPUs (Intel Xeon).", "The learned potential PET-OMat, finite-difference Hessian to precondition DFT's relaxation, 2 runs (4 atoms): 8 s each on 4 vCPUs (Intel Xeon).", "VASP, AM05 relaxation, 2 runs (4 atoms): 2.5 min (1,372 k-points, 3 steps) and 2.5 min (256 k-points, 5 steps) on 16 vCPUs (AMD EPYC).", "VASP, AM05 single point with band energies (4 atoms, 500 k-points, bands at 55 k-points): 48 s on 16 vCPUs (Intel Xeon).", "Together these used 1.7 vCPU-hours."]}}